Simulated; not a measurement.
{"formula": "Zr4Nb2C3Sb3", "space_group": "C2/c", "property": "plasma frequency and Fermi velocity", "method": {"name": "r²SCAN", "program": "The DFT code and BoltzTraP2 26.3.1", "known_error": "In our tests on 28 metals, its plasma frequencies missed the measured ones by 13% in the median and were mostly too high, most of all in the magnets Fe and FeSn, at 1.7 and 2.6 times the measured."}, "notes": ["BoltzTraP2 interpolated the bands from 985 irreducible k-points. The sums over the Fermi surface are at 300 K, without spin–orbit coupling. The plasma frequency is Drude's, unscreened. All electrons are taken to have one mean free path λ, which isn't calculated. Correlations that make electrons heavier are left out."], "structure": {"cell": {"a": 10.316, "b": 5.985, "c": 13.879, "beta": 104.33}, "sites": [["Zr", "8f", 0.1136, 0.0807, 0.0903], ["Zr", "8f", 0.2185, 0.0845, 0.4098], ["Nb", "8f", 0.0581, 0.4152, 0.9202], ["C", "4c", 0.25, 0.25, 0], ["C", "8f", 0.0824, 0.2527, 0.5], ["Sb", "4e", 0, 0.9003, 0.25], ["Sb", "8f", 0.1587, 0.424, 0.2496]], "relaxed_in": "r²SCAN", "starting_structure": "a calculated one from the Open Quantum Materials Database"}, "values": {"plasma_frequency_eV": 3.39, "rms_fermi_velocity_1e5_m_per_s": 3.96, "resistivity_times_mean_free_path_1e-16_ohm_m2": 18.4, "lowest_plasma_frequency_eV": 3.07, "highest_plasma_frequency_eV": 3.65, "resistivity_times_mean_free_path_along_best_axis_1e-16_ohm_m2": 15.6, "resistivity_times_mean_free_path_along_worst_axis_1e-16_ohm_m2": 24.3}, "ground_state": {"method": "r²SCAN", "program": "dft", "energy_above_hull_meV_per_atom": 51, "magnetic_order": "none"}, "notes_on_the_results": {"notes": ["The plasma frequency is 3.65 eV at 5° from the normal to the bc plane, 3.44 along b and 3.07 at 5° from c, with a root mean square of 3.39. On their own k-mesh, these sums have 0.49 states per eV and atom at the Fermi level.", "The resistivity times λ is 15.6 × 10⁻¹⁶ Ω m² at 5° from a, 17.4 along b and 24.3 at 5° from the normal to the ab plane, with a harmonic mean of 18.4."]}, "run_times": {"this_property": ["r²SCAN single point with band energies, 8 runs (24 atoms, 120 k-points): from 26 s (bands at 57 k-points) to 2.2 min (bands at 492 k-points) on 16 vCPUs, summing to 10 min.", "BoltzTraP2, band interpolation and Boltzmann transport, 4 runs (24 atoms, 11 bands): from 3 s (57 irreducible k-points) to 6 s (985 irreducible k-points) on 4 vCPUs (AMD EPYC), summing to 15 s.", "Together these used 2.7 vCPU-hours."]}}